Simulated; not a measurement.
{"formula": "Y3Co", "space_group": "C2/m", "property": "plasma frequency and Fermi velocity", "method": {"name": "r²SCAN", "program": "The DFT code and BoltzTraP2 26.3.1", "known_error": "In our tests on 28 metals, its plasma frequencies missed the measured ones by 13% in the median and were mostly too high, most of all in the magnets Fe and FeSn, at 1.7 and 2.6 times the measured."}, "notes": ["BoltzTraP2 interpolated the bands from 993 irreducible k-points. The sums over the Fermi surface are at 300 K, without spin–orbit coupling. The plasma frequency is Drude's, unscreened. All electrons are taken to have one mean free path λ, which isn't calculated. Correlations that make electrons heavier are left out.", "These are the figures of the magnetic order that is given, and can change much with that order.", "The remaining notes are on the crystal's structure and ground state.", "r²SCAN puts the magnetic metals Cr, Fe and Co too low in energy beside many of their compounds, so one that has been made can seem unstable, most of all where that element is among its competing phases.", "r²SCAN can give a metal moments that are too large, or that the real one lacks, and can choose the wrong order."], "caution": "The crystal's structure or ground state is in some doubt; see the notes after the results.", "structure": {"cell": {"a": 12.401, "b": 3.596, "c": 19.469, "beta": 94.83}, "sites": [["Y", "4i", 0.0807, 0, 0.3805], ["Y", "4i", 0.0826, 0, 0.8812], ["Y", "4i", 0.3541, 0, 0.4536], ["Y", "4i", 0.3546, 0, 0.9548], ["Y", "4i", 0.3641, 0, 0.2769], ["Y", "4i", 0.3657, 0, 0.7773], ["Co", "4i", 0.2484, 0, 0.1419], ["Co", "4i", 0.2506, 0, 0.6423]], "relaxed_in": "r²SCAN", "starting_structure": "a calculated one from the Alexandria database"}, "values": {"plasma_frequency_eV": 1.54, "rms_fermi_velocity_1e5_m_per_s": 1.83, "resistivity_times_mean_free_path_1e-16_ohm_m2": 40.8, "lowest_plasma_frequency_eV": 1.2, "highest_plasma_frequency_eV": 1.71, "resistivity_times_mean_free_path_along_best_axis_1e-16_ohm_m2": 33.2, "resistivity_times_mean_free_path_along_worst_axis_1e-16_ohm_m2": 63.8, "spin_polarisation_of_current_percent": -16}, "ground_state": {"method": "r²SCAN", "program": "dft", "energy_above_hull_meV_per_atom": 12, "magnetic_order": "ferrimagnetic"}, "notes_on_the_results": {"notes": ["The plasma frequency is 1.71 eV along b, 1.64 at 7° from a and 1.20 at 7° from the normal to the ab plane, with a root mean square of 1.54.", "The resistivity times λ is 33.2 × 10⁻¹⁶ Ω m² along b, 36.2 at 9° from a and 63.8 at 9° from the normal to the ab plane, with a harmonic mean of 40.8.", "The mean plasma frequency is 1.00 eV for the majority spin and 1.17 eV for the minority spin, which add in squares. In these sums the two spins have 0.42 and 0.31 states per eV and atom, with root-mean-square velocities of 1.56 and 2.13 × 10⁵ m/s. With one relaxation time, the current's spin polarisation is 16%, in favour of the minority spin.", "The remaining notes are on the crystal's structure and ground state.", "The crystal's relaxation began in space group Cmcm with 8 atoms in the primitive cell, and didn't keep that symmetry.", "Against the structure on which the magnetic orders were first compared, the lowest one's relaxation strains the crystal by up to 5.9% and shifts atoms by up to 0.33 Å."]}, "run_times": {"this_property": ["r²SCAN single point with band energies, 9 runs (16 atoms, 216 k-points, spin-polarised): from 2.7 min (bands at 64 k-points) to 4.6 min (bands at 320 k-points) on 16 vCPUs (AMD EPYC), summing to 30 min.", "BoltzTraP2, band interpolation and Boltzmann transport, 4 runs (16 atoms): from 5 s (20 bands, 64 irreducible k-points) to 11 s (21 bands, 993 irreducible k-points) on 4 vCPUs (AMD EPYC), summing to 26 s.", "Together these used 8.2 vCPU-hours."]}}